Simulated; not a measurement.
{"formula": "Ca2InMoO6", "space_group": "C2/m", "property": "band gap", "method": {"name": "HSE06, without phonons or spin–orbit coupling", "program": "dft", "known_error": "In our one test on a magnet of a 4d or 5d metal HSE06's gap was about 2 eV wider than the measured one, and in 44 magnetic insulators of 3d metals it missed by 0.7 eV on average."}, "notes": ["Whether the gap is direct is judged in the zone of the magnetic cell, which is twice as large as the crystal's primitive cell and folds its bands.", "HSE06 with spin–orbit coupling isn't set up here for magnets.", "Spin–orbit coupling, which is left out, may change this gap.", "An atomic sphere holds only a third to three quarters of a 4d or 5d ion's spin.", "The remaining notes are on the crystal's structure and ground state.", "The gap in r²SCAN+U may be too narrow, but a U on Mo or W can also open a gap in a crystal that is really a metal.", "r²SCAN+U can choose the wrong magnetic order, or give one to a crystal that really has none.", "A U can give moments to a compound with one d electron that really has none, as it does the metal SrVO₃, and VO₂, whose ions really pair."], "caution": "Some of these results are doubtful; see the notes after them.", "values": {"band_gap_eV": 1.65, "gap_type": "indirect", "least_direct_gap_eV": 1.69, "band_gap_with_spin_orbit_eV": null, "sizes_of_the_largest_moments_within_atomic_spheres_μB": {"Mo": 0.51}}, "structure": {"cell": {"a": 9.661, "b": 5.677, "c": 5.614, "beta": 125.44}, "sites": [["Ca", "4i", 0.2495, 0, 0.7205], ["In", "2a", 0, 0, 0], ["Mo", "2d", 0, 0.5, 0.5], ["O", "4i", 0.2707, 0, 0.1596], ["O", "8j", 0.0644, 0.2566, 0.3218]], "relaxed_in": "r²SCAN+U (U = 2.7 eV on Mo)", "starting_structure": "a calculated one from the Alexandria database"}, "ground_state": {"method": "r²SCAN+U", "program": "dft", "energy_above_hull_meV_per_atom": 51, "band_gap_eV": 1.29, "magnetic_order": "antiferromagnetic"}, "notes_on_the_results": {"notes": ["HSE06 can hold up moments and open a false gap in a compound of a 4d or 5d metal that is really a metal, as many ruthenates and molybdates are."]}, "run_times": {"this_property": ["HSE06 single point with band energies, 2 runs (20 atoms, 36 k-points, bands at 10 k-points, spin-polarised): 65 s to 2.4 min each on 16 vCPUs.", "PBEsol+U single point, 2 runs (20 atoms, 12 k-points, spin-polarised): 5 s each on 4 vCPUs (AMD EPYC).", "PBEsol+U search for the lowest filling of the orbitals (20 atoms, 12 k-points, spin-polarised, light settings): 28 s on 4 vCPUs (AMD EPYC).", "Together these used 57 vCPU-minutes."]}}